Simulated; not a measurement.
{"formula": "Rb2Na2HgAs2", "space_group": "R-3m", "property": "band gap", "method": {"name": "HSE06, without phonons or spin–orbit coupling, but for the values that name the coupling", "program": "dft", "known_error": "In our tests on 150 semiconductors to which it gave 1 to 4 eV, HSE06 missed the measured gap by 0.3 eV on average, and was up to about 1 eV too narrow in ionic ones."}, "notes": ["The change that spin–orbit coupling makes to the gap is from HSE06 made self-consistent with it.", "In our tests on 16 gaps under 4 eV, HSE06 with the coupling was 0.2 eV narrower than measured on average, and it can be 1 eV narrower in an ionic crystal."], "values": {"band_gap_eV": 1.23, "gap_type": "direct", "valence_top_at": "Γ", "conduction_bottom_at": "Γ", "least_direct_gap_eV": 1.23, "band_gap_with_spin_orbit_eV": 1.14, "least_direct_gap_with_spin_orbit_eV": 1.14}, "structure": {"cell": {"a": 5.351, "c": 29.532}, "sites": [["Rb", "6c", 0, 0, 0.2039], ["Na", "6c", 0, 0, 0.3892], ["Hg", "3a", 0, 0, 0], ["As", "6c", 0, 0, 0.0835]], "relaxed_in": "r²SCAN+rVV10", "starting_structure": "a calculated one from the Open Quantum Materials Database"}, "ground_state": {"method": "r²SCAN+rVV10", "program": "dft", "energy_above_hull_meV_per_atom": 49, "band_gap_eV": 0.9, "band_gap_with_spin_orbit_eV": 0.81, "magnetic_order": "none"}, "run_times": {"this_property": ["HSE06 single point with band energies (7 atoms, 64 k-points, bands at 4 k-points): 31 s on 16 vCPUs (Intel Xeon).", "HSE06 single point (7 atoms, 25 k-points): 7 s on 16 vCPUs (Intel Xeon).", "HSE06+SOC single point (7 atoms, 25 k-points): 48 s on 16 vCPUs (Intel Xeon).", "Together these used 23 vCPU-minutes."]}}